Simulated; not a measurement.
{"formula": "NbAsSe3", "space_group": "Pnma", "property": "Bader charges", "method": {"name": "r²SCAN+rVV10, with Bader's analysis of the density", "program": "our DFT code", "known_error": "In our tests on over 100 crystals, our DFT code's and VASP's mean charges of an element differed by 0.01 e in the median, and by about 0.3 e at most, in perchlorates, where our DFT code's match a calculation with all the electrons."}, "notes": ["Sites are numbered by element in the order of the structure's list, and are given only where an element's atoms differ by 0.05 e or more.", "A Bader charge is not an oxidation state: in a salt it's usually smaller, and in an alloy it also counts how the atoms share the space.", "Our own script averages the atoms' charges, and gives any maximum of the density on a bond between two like atoms of a non-metal or metalloid to those atoms.", "Electrons between the atoms, as in an electride, count as an atom's unless the density has a maximum there."], "values": {"mean_charges_e": {"Nb": 1.33, "As": 0.55, "Se": -0.62}, "charges_of_unlike_sites_e": {"Se1": -0.38, "Se2": -0.85, "Se3": -0.64}, "mean_basin_volumes_Å3": {"Nb": 14.2, "As": 22.6, "Se": 29.2}}, "structure": {"cell": {"a": 14.684, "b": 3.554, "c": 9.581}, "sites": [["Nb", "4c", 0.0446, 0.25, 0.0981], ["As", "4c", 0.3083, 0.25, 0.8663], ["Se", "4c", 0.0767, 0.25, 0.3893], ["Se", "4c", 0.0745, 0.25, 0.83], ["Se", "4c", 0.3181, 0.25, 0.6142]], "relaxed_in": "r²SCAN+rVV10", "starting_structure": "a calculated one from the Alexandria database"}, "ground_state": {"method": "r²SCAN+rVV10", "program": "our DFT code", "energy_above_hull_meV_per_atom": 97, "magnetic_order": "none", "kind_of_order_is_decided_in_this_method": false}, "run_times": {"this_property": ["Our DFT code, r²SCAN+rVV10 single point with Bader charges (20 atoms, 168 k-points): 26 s on 16 vCPUs (AMD EPYC)."]}}